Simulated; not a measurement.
{"formula": "C9H5N3", "space_group": "P2_1/c", "property": "point defect", "of": {"defect": "N vacancy", "site": ["N", "4e", 0.3819, 0.0381, 0.6582]}, "method": {"name": "DD-RSH-CAM supercell at one k-point, with the atoms held where r²SCAN+rVV10 left them after a search in PBEsol, and corrected for its size", "program": "VASP 6.6.1, with our DFT code for the band gap and the permittivities, and pydefect 0.10.1 for the correction", "known_error": "Seven anion vacancies' levels were 0.2 eV from measured ones on average."}, "notes": ["Charges from +3 to −1 were calculated, in a supercell of 204 atoms whose images lie 10.8 Å apart. There, at one mean-value k-point, away from Γ, VASP relaxed 16 defect structures with PBEsol, and then, with r²SCAN+rVV10, the best at each charge that the defect held. A relaxation stops, often at its first step in the second functional, once it is predicted to gain under 4 meV more in the first or 8 meV in the second, and that gain is counted. One that runs out of steps may have up to 50 meV left. The size correction (after Kumagai and Oba) uses a static permittivity of 2.7 to 4.3 by axis. Of three sites it is on the one that is lowest at a charge of +1, by 0.06 and 2.83 eV in PBEsol. Its other charges were started only there, and on another site its levels may differ.", "Only the nearest neighbours are listed, so longer bonds may be left out.", "The remaining notes are on the crystal's structure and ground state.", "In a crystal of molecules, the gap in r²SCAN+rVV10 was typically 35 to 45% narrower than by G₀W₀ in our tests."], "caution": "Some of these results are doubtful; see the notes after them.", "values": {"host_band_gap_eV": 4.44, "stable_charges": [1, 0, -1], "transition_levels": [{"charges": "+1/0", "above_valence_band_eV": 0.33, "below_conduction_band_eV": 4.11}, {"charges": "0/-1", "above_valence_band_eV": 2.95, "below_conduction_band_eV": 1.49}]}, "structure": {"cell": {"a": 3.74, "b": 18.731, "c": 10.029, "beta": 92.03}, "sites": [["C", "4e", 0.0531, 0.1709, 0.4206], ["C", "4e", 0.1231, 0.1057, 0.4776], ["C", "4e", 0.1654, 0.2346, 0.4849], ["C", "4e", 0.3147, 0.1023, 0.6015], ["C", "4e", 0.3136, 0.6026, 0.6631], ["C", "4e", 0.3532, 0.233, 0.6048], ["C", "4e", 0.3509, 0.028, 0.1642], ["C", "4e", 0.4341, 0.167, 0.6653], ["C", "4e", 0.4354, 0.5389, 0.7265], ["H", "4e", 0.0303, 0.0564, 0.4315], ["H", "4e", 0.0947, 0.6743, 0.1741], ["H", "4e", 0.0989, 0.215, 0.9379], ["H", "4e", 0.1634, 0.6002, 0.5685], ["H", "4e", 0.4412, 0.2183, 0.1543], ["N", "4e", 0.2703, 0.0805, 0.1102], ["N", "4e", 0.3769, 0.6653, 0.7168], ["N", "4e", 0.3819, 0.0381, 0.6582]], "relaxed_in": "r²SCAN+rVV10", "starting_structure": "a measured one from the Crystallography Open Database"}, "ground_state": {"method": "r²SCAN+rVV10", "program": "our DFT code", "energy_above_hull_meV_per_atom": 285, "magnetic_order": "none"}, "notes_on_the_results": {"notes": ["VASP then ran DD-RSH-CAM on three of the defect's structures and on the perfect cell, with the atoms held. Those are the states that were stable in r²SCAN or might become so, and the hybrid hasn't tested any other charge. The valence-band top is the perfect cell's highest level, moved by r²SCAN's step from its k-point to the true top, and the gap of 4.4 eV is DD-RSH-CAM's by our DFT code. DD-RSH-CAM's share of exact exchange falls from 100% at short range to 32% at long range, which is the inverse of the crystal's electronic permittivity, and is half way between at 0.4 Å.", "As the Fermi level rises through the gap, the defect's charge goes from +1 to 0, then −1. (+1/0) lies 0.33 eV above the valence-band top and 4.11 eV below the conduction-band bottom. (0/−1) lies 2.95 eV above the valence-band top and 1.49 eV below the conduction-band bottom.", "Counting from the valence-band top, the study from r²SCAN+rVV10's energies, in HSE06's gap of 3.1 eV, has (+1/0) at 0.03 eV; (0/−1) at 2.14 eV. That puts (+1/0) 3.10 eV and (0/−1) 0.98 eV below HSE06's conduction-band bottom.", "At a charge of +1, one N atom nearby moves 1.4 Å, to lie between two empty sites, and then has 1 C at 1.17 Å, and two C have formed a bond of 1.40 Å. At a charge of 0, with one unpaired electron and 60% of the atoms' spin on two C and two N, one N atom nearby moves 1.3 Å, to lie between two empty sites, and then has 1 C at 1.17 Å, and two C have formed a bond of 1.43 Å. At a charge of −1, one N atom nearby moves 1.2 Å, to lie between two empty sites, and then has 1 C at 1.17 Å, and two C have formed a bond of 1.44 Å.", "At a charge of +1, DD-RSH-CAM leaves a force of 1.1 eV/Å, net of any in the perfect cell, on an atom, so that state might gain up to some tenths of an eV by relaxing.", "In the study in r²SCAN, the last hole at a charge of +1 is bound hardly more deeply, if at all, than one that traps itself in the perfect crystal, which gains perhaps 0.17 eV with its self-interaction avoided. So it may belong or pass to the host, and that charge may not be stable."]}, "run_times": {"this_property": ["Our DFT code, r²SCAN DFPT permittivity and Born charges with their ground state (68 atoms, 20 k-points, further k-points of its own for the field's response): 56 s on 16 vCPUs (Intel Xeon).", "Our DFT code, RPA@r²SCAN dielectric matrix at one q-point with its ground state (68 atoms, 3 k-points, 2,929 empty bands, 100 eV screening cutoff): 5.2 min on 16 vCPUs (Intel Xeon).", "Our DFT code, DD-RSH-CAM single point (68 atoms, 12 k-points): 4.1 min on 32 vCPUs (Intel Xeon).", "Our DFT code, DD-RSH-CAM's screened stand-in single point with band energies (68 atoms, 12 k-points, bands at 2 k-points): 4.2 min on 32 vCPUs (Intel Xeon).", "Our DFT code, r²SCAN single point, 2 runs (68 atoms): 14 s (16 k-points) and 38 s (54 k-points) on 16 vCPUs (Intel Xeon).", "Our DFT code, r²SCAN single point with band energies, 3 runs (68 atoms): from 13 s (28 k-points, bands at 4 k-points) to 19 s (16 k-points, bands at 12 k-points) on 16 vCPUs, summing to 49 s.", "Our DFT code, HSE06 single point with band energies (68 atoms, 12 k-points, bands at 2 k-points): 5.1 min on 32 vCPUs (Intel Xeon).", "Our DFT code, r²SCAN DFPT Γ-point phonons, permittivity and Born charges with their ground state (68 atoms, 20 k-points, further k-points of its own for the field's response): 2.5 min on 16 vCPUs (AMD EPYC).", "pydefect, finite-size charge corrections, 17 runs: 2 to 5 s each on 4 vCPUs, summing to 56 s.", "Its runs, timed or not, include those on the perfect crystal, and the semilocal search for the defect's structures."]}}